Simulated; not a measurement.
{"formula": "In4As3P", "space_group": "P-43m", "property": "point defect", "of": {"defect": "Mg on In's site"}, "method": {"name": "r²SCAN+rVV10 supercell at one k-point, searched from several starting structures in PBEsol, corrected for its size, and set against HSE06's band edges, with the energies of the states that are stable or nearly so from a larger supercell of 96 atoms", "program": "VASP 6.6.1, with our DFT code for the band edges and the permittivity, and pydefect 0.10.1 for the correction", "known_error": "Twenty-four acceptors' levels were 0.26 eV from measured ones on average, and mostly too deep; formation energies were 0.5 eV off for Schottky and Frenkel pairs, nearly all in halides, and a like calculation of neutral oxygen vacancies was 0.8 eV off; those tests had no larger supercell, with which 21 acceptors' error fell from 0.22 to 0.16 eV."}, "notes": ["Charges from +1 to −1 were calculated, in a supercell of 48 atoms whose images lie 10.4 Å apart. There, at one mean-value k-point, away from Γ, VASP relaxed 13 defect structures with PBEsol, and then, with r²SCAN+rVV10, the best at each charge that the defect held. A relaxation stops, often at its first step in the second functional, once it is predicted to gain under 4 meV more in the first or 8 meV in the second, and that gain is counted. One that runs out of steps may have up to 50 meV left. The size correction (after Kumagai and Oba) uses a static permittivity of 13.9, from our DFT code's perturbation theory with r²SCAN. That functional gives this crystal a direct gap of only 0.37 eV, so the permittivity is a rough one, from a coarse k-mesh that avoids the points of high symmetry.", "Only the nearest neighbours are listed, so longer bonds may be left out."], "caution": "Some of these results are doubtful; see the notes after them.", "values": {"host_band_gap_eV": 0.65, "stable_charges": [0, -1], "transition_levels": [{"charges": "0/-1", "above_valence_band_eV": 0.03, "below_conduction_band_eV": 0.62, "kind": "shallow acceptor"}], "formation_energy_with_fermi_level_at_valence_band_top_eV": {"0": 0.96, "-1": 0.99}, "formation_energy_with_fermi_level_in_mid_gap_eV": 0.66, "growth_for_these_energies": {"favours_the_defect": "most", "chemical_potentials_from_elements_at_0_K_eV": {"Mg": -1.23, "In": -0.51}, "in_equilibrium_with": ["solid InP from the Materials Project", "solid Mg₃P₂ from the Materials Project", "solid MgP₄ from the Materials Project"]}}, "structure": {"cell": {"a": 6.032}, "sites": [["In", "4e", 0.246, 0.246, 0.246], ["As", "3c", 0, 0.5, 0.5], ["P", "1a", 0, 0, 0]], "relaxed_in": "r²SCAN+rVV10", "starting_structure": "an ordered model of a disordered alloy, made by putting other elements into a structure from the Materials Project or the Crystallography Open Database and relaxing it with the learned potential PET-OMat"}, "ground_state": {"method": "r²SCAN+rVV10", "program": "our DFT code", "energy_above_hull_meV_per_atom": 3, "magnetic_order": "none"}, "notes_on_the_results": {"notes": ["Aligned by the mean electrostatic potential, HSE06's valence-band top lies 0.16 eV below r²SCAN+rVV10's, and its conduction-band bottom 0.14 eV above r²SCAN+rVV10's, whose gap is 0.35 eV with the supercell's settings. Unless it is said below, a deep level stays put while those edges move, so its depth changes by that edge's shift.", "With r²SCAN+rVV10, VASP also relaxed the states that are stable or nearly so in a larger supercell, of 96 atoms whose images lie 14.8 Å apart, and corrected them likewise. That changed their energies by −0.02 eV at −1. The results include those changes, while the structures and any other state's energy are the first cell's. Counting from the valence-band top, the first cell alone gave (0/−1) shallow, about 0.028 eV from the valence-band top by a hydrogen-like model.", "The level (0/−1) is shallow: no deeper state of its hole was found by a search that began in PBEsol, and a hydrogen-like model with a calculated band mass of 0.4 free-electron masses binds it by roughly 0.028 eV.", "At a charge of −1, it has 1 P at 2.51 Å and 3 As at 2.57 Å, where In had 1 P at 2.57 Å and 3 As at 2.63 Å.", "These energies put the crystal 3 meV per atom above its competing phases of other formulas, which is within the functional's error, so it is taken as level with them, which narrows the chemical potentials' range or fixes them.", "These further numbers aren't settled. A state at a charge of 0 isn't counted, since some of the charge is in a band. If it is counted, then by r²SCAN+rVV10's own states, at +1, 0 and −1, (0/−1) lies 0.42 eV inside the valence band. A carrier in a wide orbital is counted from its band edge there, and moves with it from r²SCAN to HSE06. The energy of so spread a hole depends on the cell. At its one k-point, the perfect crystal's highest filled level lies 0.58 eV below the valence-band top.", "With the Fermi level at the valence-band top, the formation energy is 2.28 eV at a charge of +1. By these runs that charge is never stable, and in a larger cell the defect may not keep it.", "Another form of this crystal is 1 meV per atom lower, so this one may be unstable to a distortion that this supercell can't hold.", "The remaining notes are on the crystal's structure and ground state.", "In r²SCAN+rVV10, a gap as narrow as this crystal's is often half the real one, or less."]}, "run_times": {"this_property": ["Our DFT code, r²SCAN single point, 2 runs (8 atoms): 6 s (54 k-points) and 9 s (256 k-points) on 4 vCPUs (AMD EPYC).", "Our DFT code, r²SCAN single point with band energies, 4 runs (8 atoms, 5×5×5 k-mesh): from 6 s (bands at 2 k-points) to 11 s (bands at 4 k-points) on 4 vCPUs (AMD EPYC), summing to 37 s.", "Our DFT code, HSE06 single point with band energies (8 atoms, 5×5×5 k-mesh, bands at 2 k-points): 53 s on 16 vCPUs (AMD EPYC).", "Our DFT code, r²SCAN DFPT permittivity and Born charges with their ground state (8 atoms, 54 k-points): 2.2 min on 4 vCPUs (AMD EPYC).", "Our DFT code, r²SCAN DFPT Γ-point phonons with their ground state (8 atoms, 54 k-points): 11 min on 4 vCPUs (AMD EPYC).", "pydefect, finite-size charge corrections, 12 runs: 2 to 3 s each on 4 vCPUs, summing to 26 s.", "Its runs, timed or not, include those on the perfect crystal, and any on an element, but not those behind its hull of competing phases."]}}